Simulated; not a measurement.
{"step": "CH2CHCH2* → CH2CCH2* + H*", "face": "Mo(321)", "about": "Part of a network of reactions for the thermal atomic layer deposition of Mo on itself. The slab was cut from the crystal at rev-vdW-DF2's lattice (a = 3.149 Å), and is 8.2 Å thick, with its lowest 45% of atoms held. It has narrow (110) terraces, between close-packed steps. In rev-vdW-DF2's tests of this slab with Cl, CO and an adatom, a finer k-mesh than the energies' moved an energy of adsorption by up to 0.02 eV (0.9%), a wider cell (where the site was the same) by 0.010 eV (0.5%), and more held layers by 0.007 eV (0.4%), where the percentages are of those energies' mean size.", "method": "Plane-wave PAW DFT in our DFT code. rev-vdW-DF2 made the structures and vibrations, from starts that learned potentials proposed, and r²SCAN+rVV10, optB88-vdW and RPBE are single points on those structures. optB88-vdW is close kin to rev-vdW-DF2, so their agreement shows little, and RPBE has no dispersion, so it binds large fragments too weakly. A star marks what is adsorbed. Each fragment is alone in its cell on a clean face, where a film that grows is crowded and rough. Energies are electronic, with no zero-point energy unless they say so. The slab is Mo66, with its lowest 30 atoms held, in a cell of 1.11 nm² by 25 Å, with a dipole correction. Its k-mesh is 2×2 shifted for structures and 3×3 for energies, which are extrapolated from a Gaussian smearing of 0.2 eV. Each energy had a search for lower electronic states. rev-vdW-DF2's also tested for a magnet, and the other methods have spin only where it found one. Wavenumbers are with the slab held still, so by the reduced mass the stretch of a bond to one of its atoms is too low, by up to about half where that atom is much the lighter. Reactants and products are each at their lowest found, and apart, from runs that aren't among those timed here. Atoms count as bonded within 1.22 times the sum of their covalent radii plus 0.1 Å, and hollows of different stacking aren't told apart.", "search": "The learned potential PET-MAD began 18 scans and 40 guesses with the bonds half made, and refined the lowest, which it also tried at 24 other places. Another learned potential climbed from 32 copies of the lowest tops. DFT tried 2 of the lowest paths, and a lower one may exist. Moves between sites and conformers are taken to be faster than the step. One calculator jumped between all these structures, which is the likely cause of any warning on its trajectory's energy.", "known_errors": ["Against 15 barriers of small molecules on Ru, Rh, Ir and NiAl, derived from measurements (three are those of functionals that match molecular beams, one of them RPBE), the mean absolute error was 0.41 eV (46% of the mean size) in rev-vdW-DF2, 0.50 (55%) in r²SCAN+rVV10, 0.35 (39%) in optB88-vdW and 0.16 (18%) in RPBE. On average rev-vdW-DF2 put the 7 from the gas 0.56 eV (77%) too low, the 5 splittings on the surface 0.29 eV (31%) too low and the 3 recombinations 0.28 eV (22%) too high. In rev-vdW-DF2, 29 differences between them of over 0.2 eV (0.87 on average) were 58% off, and 86% had the right sign. So rev-vdW-DF2 missed our pass mark (0.2 eV and 25%, with differences under 50% off and 85% right in sign). RPBE met it. Trends between faces are barely tested. No measured case had a halogen, a precursor or a large ligand, or was on Mo or a silicide.", "A random 162 steps were searched again on PET-MAD alone, about three times as hard and from another seed. In rev-vdW-DF2 its top was over 0.1 eV lower (about 14% of a typical barrier) in 24, and that much higher in 11. Only 10 of the lower ones were converged saddles that lead to the products, and those were at most 0.5 eV lower.", "As a test of the program alone, VASP made r²SCAN+rVV10 single points on the same structures for 1099 steps of smaller fragments without spin. Its barriers differed from our DFT code's by a mean 0.004 eV (0.6% of their mean size), and by at most 0.03."], "outcome": "The top is a saddle that was converged on DFT's forces, with a negative curvature along its mode. DFT relaxations from its two sides gave the structures before and after it. Those could stop at 0.05 eV/Å, so either may be a shelf and no true minimum.", "top_above_the_reactants_eV": {"rev-vdW-DF2": 0.88, "r²SCAN+rVV10": 0.92, "optB88-vdW": 1.03, "RPBE": 1.26, "range": "0.38 eV, 37% of their mean size (0.15 eV without RPBE)"}, "reaction_energy_eV": {"rev-vdW-DF2": -0.14, "r²SCAN+rVV10": -0.19, "optB88-vdW": 0.03, "RPBE": 0.24, "range": "0.43 eV, 287% of their mean size (0.22 eV without RPBE)", "signs": "differ, but only by RPBE's"}, "rates": {"about": "By transition-state theory, at kT/h over the highest in free energy of the top and the two sides, with no tunnelling, diffusion or count of equivalent paths. Where two fragments meet, a constant is per site, and is to be multiplied by both coverages. The adsorbate's atoms vibrate harmonically on a rigid slab, with imaginary modes and those under 50 cm⁻¹ raised to that, which understates the entropy of what is loosely bound.", "°C": [200, 300, 400], "forward": {"rev-vdW-DF2_zero_point_change_to_the_top_eV": -0.22, "rev-vdW-DF2_prefactor_over_the_top_at_300_°C_per_s": "2.5e+12", "log10_rate_constant_per_s": {"rev-vdW-DF2": [5.3, 6.6, 7.5], "r²SCAN+rVV10": [4.9, 6.2, 7.2], "optB88-vdW": [3.7, 5.3, 6.4], "RPBE": [1.2, 3.2, 4.7], "range": [4.1, 3.4, 2.8], "range_without_RPBE": [1.6, 1.3, 1.1]}}, "backward": {"rev-vdW-DF2_zero_point_change_to_the_top_eV": 0.0, "rev-vdW-DF2_prefactor_over_the_top_at_300_°C_per_s": "1.0e+13", "log10_rate_constant_per_s": {"rev-vdW-DF2": [2.2, 4.1, 5.5], "r²SCAN+rVV10": [1.1, 3.2, 4.7], "optB88-vdW": [2.4, 4.3, 5.6], "RPBE": [2.2, 4.1, 5.5], "range": [1.3, 1.1, 0.9], "range_without_RPBE": [1.3, 1.1, 0.9]}}}, "in_rev-vdW-DF2": {"apart": {"CH2CHCH2*": "C to 2 Mo (×2); C to 1 Mo", "CH2CCH2*": "C to 3 Mo (×2); H to 1 Mo (×2); C to 2 Mo", "H*": "H to 2 Mo"}, "along_the_path": {"before": {"eV_against_the_top_on_the_structures_mesh": -0.55, "parting_C4–H5_Å": 1.14, "bonded": "C to 1 Mo; C to 3 Mo (×2); H to 1 Mo (×3)"}, "top": {"eV_against_the_top_on_the_structures_mesh": 0.0, "parting_C4–H5_Å": 1.67, "bonded": "C to 1 Mo; C to 3 Mo (×2); H to 1 Mo (×2)"}, "after": {"eV_against_the_top_on_the_structures_mesh": -1.01, "parting_C4–H5_Å": 3.15, "bonded": "C to 1 Mo; C to 3 Mo (×2); H to 2 Mo; H to 1 Mo"}}, "at_the_top": {"bonds_to_the_slab_Å": {"C1–Mo(s)": [2.18], "C4–Mo(s)": [2.21, 2.35, 2.43], "H5–Mo(s)": [1.8], "C6–Mo(s)": [2.33, 2.39, 2.41], "H8–Mo(s)": [2.04]}, "own_bonds_Å": {"C1–H2": 1.1, "C1–H3": 1.1, "C1–C4": 1.46, "C4–C6": 1.51, "C6–H7": 1.13, "C6–H8": 1.15}, "bader_charge_e": -1.26, "bader_charges_e": {"C1": -0.28, "H2": 0.03, "H3": 0.03, "C4": -0.41, "H5": -0.18, "C6": -0.45, "H7": 0.0, "H8": -0.02}, "work_function_eV": {"clean": 4.45, "with_it": 4.31}, "d_band_centre_of_the_bonded_atoms_when_clean_eV": -0.19, "largest_move_of_a_slab_atom_Å": 0.15, "wavenumbers_cm-1": "921i 154 243 271 353 371 448 476 510 536 632 778 850 1003 1068 1124 1144 1292 1375 1605 2406 2651 2952 3028", "structure_Å": "C1 0.00 0.00 1.91; H2 -0.30 -0.82 2.58; H3 -0.03 0.99 2.38; C4 1.08 -0.29 0.98; H5 2.07 -1.56 1.40; C6 2.06 0.82 0.67; H7 1.81 1.73 1.28; H8 3.09 0.47 1.06; Mo(s) -1.08 -0.42 0.07; Mo(s) 1.05 0.34 -1.37; Mo(s) 1.14 -2.29 0.04; Mo(s) 2.03 2.80 -0.69; Mo(s) 3.99 0.84 -0.73"}}, "run_times": ["a search for a fragment's poses with the learned potential PET-MAD (74 atoms): 307 s on 16 vCPUs (AMD EPYC).", "a search for a step's saddles with the learned potential PET-MAD (74 atoms): 537 s on 16 vCPUs (Intel Xeon).", "rev-vdW-DF2 search for a saddle and its ends in our DFT code, with the learned potential PET-MAD choosing the steps (74 atoms): 568 s on 16 vCPUs (AMD EPYC).", "rev-vdW-DF2 relaxation of a slab in our DFT code (66 atoms): 29 s on 16 vCPUs (AMD EPYC).", "rev-vdW-DF2 single point on a slab in our DFT code, with a search for lower electronic states, 3 runs (66 to 74 atoms): 16 to 300 s each on 16 vCPUs (AMD EPYC).", "r²SCAN+rVV10 single point on a slab in our DFT code, with a search for lower electronic states, 2 runs (66 to 74 atoms): 117 to 140 s each on 16 vCPUs (AMD EPYC).", "optB88-vdW single point on a slab in our DFT code, with a search for lower electronic states, 2 runs (66 to 74 atoms): 36 to 66 s each on 16 vCPUs (AMD EPYC).", "RPBE single point on a slab in our DFT code, with a search for lower electronic states, 2 runs (66 to 74 atoms): 34 to 85 s each on 16 vCPUs (AMD EPYC, Intel Xeon).", "searches for saddles and their ends with a learned potential, and not DFT (74 atoms): 9 s on one shared H100.", "rev-vdW-DF2 force constants of an adsorbate by finite differences in our DFT code, 2 runs (74 atoms): 406 to 765 s each on 16 vCPUs (AMD EPYC, Intel Xeon)."]}